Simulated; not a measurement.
{"material": "Cmc2₁ Si₂N₂O(110) on Fm-3m Cu(100)", "what": "A dielectric film's permittivity, and the inverse capacitance of its ideal interface, calculated in r²SCAN+rVV10", "check_against_measurements": "The interface capacitance from this method failed its check against measurements, so it is only an ideal, abrupt interface's and shouldn't be taken for a real device's. On six measured capacitors it did worse than guessing, being about 60 m²/F too low for two of amorphous Al₂O₃, for which sapphire stood in, and from 7 too low to 9 too high for the others. The permittivities were far better than guessing, but also missed the bars that were set beforehand: the static one through a few crystals with soft modes, and the electronic one narrowly.", "cell": {"method": "Both lattices are from r²SCAN+rVV10 in VASP, and the electrode is strained to fit the film. This is the pair's smallest fit, whose faces needn't be those that would grow. The learned potential PET-MAD, with D3's dispersion, relaxed 32 placings and chose the endings and how the two lie. r²SCAN+rVV10 in our DFT code then relaxed the stack to 0.01 eV/Å, within any symmetry that it nearly had, and with the electrode's last 3 Å held where that potential left it. The DFT runs have no spin. It wasn't searched for unstable modes, and nothing tests whether the two would react.", "film": {"bulk_lattice_lengths_A": [8.874, 5.489, 4.849], "atoms": 50, "thickness_between_outer_atoms_A": 21.8, "plane_at_the_interface_before_relaxing": "1 Si and 1 N"}, "electrode": {"bulk_lattice_lengths_A": [3.569, 3.569, 3.569], "atoms": 24, "thickness_between_outer_atoms_A": 9.0, "plane_at_the_interface_before_relaxing": "4 Cu", "strain_in_the_plane": "+3.4% and −3.9%"}, "shortest_distance_across": "2.02 Å, from the electrode's Cu to the film's N"}, "definitions": "The permittivity is along the film's normal. For a film of thickness t, 1/C per area is t/(ε ε₀) plus this one interface's inverse capacitance, and a capacitor's other interface adds its own. t counts from where the film would begin if all its atoms had the density of its middle, and each Å by which that plane is moved into the film adds 11.29/ε m²/F. A negative value only means that the film acts thinner than t. The added oxide thickness is the same quantity in Å of SiO₂. The electrode's imperfect screening is included. A small part of that, the Fermi level's rise within its bands, was worked out from its levels outside the program. Here t counts from 0.88 Å above the electrode's highest atom. Our DFT code's own output counts t from the input's dielectric_boundary, midway between the two sides, and lacks that small part, so it prints another value.", "with_relaxed_ions": {"method": "r²SCAN+rVV10, on 6×5 k-points with 0.15 eV of Gaussian smearing. A charged sheet over the film draws in 3×10¹² electrons per cm², and the values come from a straight line through the potential's change in the film. The ions relax in its field, at 0 K, with the film free along its normal and in shear but clamped in its plane. Constant forces cancel those that the first relaxation left.", "program": "Our DFT code (PAW, 500 eV)", "known_error": "The permittivity was a median of 4% from measurements at room temperature, on 39 crystals, but four of the five measured above 30 came out 18 to 110% too high. The inverse capacitance failed its check, and in trials on about 40 stacks a thicker film, a tighter relaxation or an electrode's finer k-mesh moved it by up to 0.8 m²/F, but for one that then fell into another structure.", "errors_from_the_lines_bend_and_any_leak_alone": {"permittivity": 0.01, "inverse_capacitance_m2_per_F": 0.05}, "static_permittivity": 5.93, "inverse_interface_capacitance_m2_per_F": -1.4, "added_oxide_thickness_A": -0.5}, "with_frozen_ions": {"method": "r²SCAN+rVV10, on 6×5 k-points with 0.15 eV of Gaussian smearing. A charged sheet over the film draws in 3×10¹² electrons per cm², and the values come from a straight line through the potential's change in the film. The ions are frozen.", "program": "Our DFT code (PAW, 500 eV)", "known_error": "The permittivity was 5% too high on average, against 36 measured crystals. This inverse capacitance wasn't compared with measurements. A k-mesh twice as fine moved it by up to 0.3 m²/F on ten electrodes. VASP repeated it within 0.5 on five of the six stacks that had a value in both codes.", "errors_from_the_lines_bend_and_any_leak_alone": {"permittivity": 0.004, "inverse_capacitance_m2_per_F": 0.05}, "electronic_permittivity": 3.2, "inverse_interface_capacitance_m2_per_F": -1.9, "added_oxide_thickness_A": -0.7}, "bulk_crystal": {"method": "The dielectric response of the film's bulk crystal in r²SCAN+rVV10, along the film's normal, at 0 K and in a fixed cell", "program": "our DFT code", "known_error": "Against measurements, the electronic value was 5% too high on average (41 crystals). The static one was a median of 5% off (43), but up to 60% too high where a mode is soft, and over three times too high in rutile.", "pressure_at_this_lattice_GPa": -0.4, "static_permittivity": 5.92, "electronic_permittivity": 3.2}, "structure": {"about": "As relaxed above. The first 50 atoms are the film's.", "cell_in_the_plane_A": [[4.849, 0.0], [0.0, 5.217]], "symbols": "N Si O N Si Si N O Si N N Si O N Si Si N O Si N N Si O N Si Si N O Si N N Si O N Si Si N O Si N N Si O N Si Si N O Si N Cu Cu Cu Cu Cu Cu Cu Cu Cu Cu Cu Cu Cu Cu Cu Cu Cu Cu Cu Cu Cu Cu Cu Cu", "positions_A": "0.79 5.13 38.43; 2.29 0.27 38.02; 2.88 1.75 37.91; 3.24 4.32 37.29; 0.08 4.55 37.03; 2.48 2.87 36.75; 0.80 3.04 36.47; 0.26 0.41 35.79; 4.90 1.96 35.35; 3.22 2.36 35.29; 0.80 2.16 33.80; 2.47 2.54 33.74; 2.74 4.05 33.23; 3.22 1.44 32.64; 4.90 1.66 32.33; 2.48 5.20 32.11; 0.80 0.20 31.79; 0.32 2.80 31.21; 4.90 4.32 30.69; 3.22 4.70 30.63; 0.80 4.49 29.15; 2.48 4.87 29.09; 2.74 1.17 28.56; 3.22 3.77 27.98; 4.90 3.99 27.67; 2.48 2.31 27.44; 0.80 2.54 27.13; 0.32 5.14 26.55; 4.90 1.44 26.03; 3.23 1.82 25.97; 0.80 1.60 24.49; 2.48 1.98 24.42; 2.75 3.49 23.89; 3.23 0.87 23.33; 4.90 1.10 23.01; 2.48 4.64 22.77; 0.80 4.86 22.47; 0.31 2.25 21.89; 4.90 3.76 21.37; 3.23 4.16 21.29; 0.81 3.92 19.84; 2.48 4.32 19.74; 2.71 0.62 19.21; 3.23 3.22 18.63; 0.06 3.46 18.36; 2.49 1.76 18.06; 0.81 2.04 17.76; 0.38 4.66 17.30; 4.89 0.93 16.68; 3.22 1.27 16.59; 1.89 1.03 6.00; 0.67 2.33 7.72; 1.88 1.03 9.52; 0.67 2.35 11.32; 1.90 1.02 13.05; 0.71 2.23 14.77; 4.31 1.03 6.00; 3.10 2.33 7.72; 4.31 1.03 9.52; 3.10 2.34 11.30; 4.28 1.03 13.07; 3.12 2.53 15.03; 1.89 3.64 6.00; 0.67 4.94 7.72; 1.88 3.63 9.51; 0.67 4.92 11.31; 1.91 3.64 13.15; 0.63 4.90 14.76; 4.31 3.64 6.00; 3.10 4.94 7.72; 4.31 3.63 9.51; 3.10 4.93 11.29; 4.28 3.63 13.12; 3.01 5.09 15.01"}, "run_times": ["structure search with the learned potential PET-MAD and D3 (74 atoms): 157 s on 16 vCPUs (AMD EPYC).", "r²SCAN+rVV10 relaxation of the stack in our DFT code (74 atoms): 274 s on 16 vCPUs (AMD EPYC).", "r²SCAN+rVV10 gating of the stack with frozen ions in our DFT code (74 atoms): 417 s on 16 vCPUs (AMD EPYC).", "r²SCAN+rVV10 gating of the stack with relaxed ions in our DFT code (74 atoms): 619 s on 32 vCPUs (AMD EPYC).", "r²SCAN+rVV10 dielectric response of the bulk crystal in our DFT code (10 atoms): 39 s on 16 vCPUs (AMD EPYC)."]}